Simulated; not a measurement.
{"formula": "ZnAlON", "space_group": "Pmc2_1", "property": "lattice thermal conductivity", "of": {"temperature_K": 600}, "method": {"name": "the phonons' Boltzmann equation with three-phonon, four-phonon and isotope scattering, and wave-like tunnelling between branches, on forces from r²SCAN", "program": "The DFT code, phono3py 4.13 and FourPhonon 1.3, with our own scripts for the force constants", "known_error": "In our test of r²SCAN near 300 K on 44 crystals that are bonded in three dimensions, it lay typically 13% above single crystals' measured values and 50% above polycrystals', and one in ten was off by a factor of 2."}, "notes": ["The crystal is taken as perfectly ordered, and any mixing of its elements on one kind of site, as in a solid solution, would usually lower the conductivity, and greatly if their masses differ widely.", "The conductivity is a mean over directions, for the perfect lattice as it is at 0 K, whether or not that survives to this temperature.", "The force constants were fitted to the forces in 178 randomly displaced supercells, with Born charges found by perturbation theory with r²SCAN.", "The strongest bonds set the cubic forces' share, which says little of a loosely held atom.", "The carriers' medians are weighted by the heat that each mode carries, and that of the free path needn't be the product of the other two. These medians follow whichever modes still carry the heat, so more scattering can raise them.", "Branches are counted from the lowest at each wavevector.", "The phonons' mesh has 1,215 wavevectors, and a listed mode's share of the heat is that of all its equivalent wavevectors together. The modes nearest Γ also stand for the longer waves that the mesh misses, so their shares, and those of the lowest frequencies, depend on the mesh. The four-phonon rates are sampled at random, so the lifetime and share of a mode that is scattered mostly that way can be far off.", "Tunnelling between branches is in the conductivity, and is left out of the shares of the heat and of the medians.", "The grains' walls are taken to scatter every phonon. The values by axis within one grain have the bulk crystal's tunnelling.", "Wavevectors q are in the reciprocal axes of the conventional cell.", "The remaining notes are on the crystal's structure and ground state.", "The gap of an oxide of Zn, Cd, In or tetravalent Sn in r²SCAN is often half the real one."], "structure": {"cell": {"a": 3.146, "b": 5.514, "c": 5.084}, "sites": [["Zn", "2a", 0, 0.1504, 0], ["Al", "2b", 0.5, 0.3352, 0.4872], ["O", "2b", 0.5, 0.3609, 0.8456], ["N", "2a", 0, 0.1899, 0.3849]], "relaxed_in": "r²SCAN", "starting_structure": "a calculated one from the Open Quantum Materials Database"}, "values": {"conductivity_W_per_m_K": 11, "conductivity_by_axis_W_per_m_K": {"a": 14, "b": 9.2, "c": 11}, "isotopically_pure_conductivity_W_per_m_K": 11, "conductivity_in_100_nm_grains_W_per_m_K": 6.8, "conductivity_by_axis_within_one_100_nm_grain_W_per_m_K": {"a": 9.6, "b": 5.0, "c": 5.8}, "frequency_below_which_heat_is_carried_in_100_nm_grains_cm-1": {"50%": 109, "90%": 468}, "percent_of_heat_by_the_lowest_three_branches_in_100_nm_grains": 59, "lattice_thermal_diffusivity_mm2_per_s": 3.3, "isochoric_heat_capacity_MJ_per_m3_K": 3.38, "heat_carriers": {"median_free_path_nm": 62, "median_speed_km_per_s": 3.9, "median_lifetime_ps": 17, "percent_of_heat_capacity_that_carries_half_the_heat": 0.59}, "frequency_below_which_heat_is_carried_cm-1": {"50%": 75, "90%": 350}, "percent_of_heat_by_frequency_cm-1": {"0 to 100": 66, "100 to 200": 16, "200 to 300": 7, "300 to 400": 3, "400 to 500": 3, "500 to 600": 1, "over 600": 4}, "percent_of_heat_by_branch": {"1": 26, "2": 31, "3": 19, "4": 4, "5": 1, "6": 1, "7 to 24": 19}, "modes_that_carry_the_most_heat": [{"branch": 3, "at": "q = (1/15, 0, 0)", "equivalent_wavevectors": 2, "frequency_cm-1": 55, "speed_km_per_s": 7.2, "lifetime_ps": 49, "percent_of_heat": 3.3}, {"branch": 2, "at": "q = (0, 0, 1/9)", "equivalent_wavevectors": 2, "frequency_cm-1": 29, "speed_km_per_s": 4.0, "lifetime_ps": 150, "percent_of_heat": 3.2}, {"branch": 3, "at": "q = (0, 0, 1/9)", "equivalent_wavevectors": 2, "frequency_cm-1": 62, "speed_km_per_s": 8.2, "lifetime_ps": 33, "percent_of_heat": 3.1}, {"branch": 1, "at": "q = (1/15, 1/9, 1/9)", "equivalent_wavevectors": 8, "frequency_cm-1": 48, "speed_km_per_s": 3.9, "lifetime_ps": 50, "percent_of_heat": 3.0}, {"branch": 2, "at": "q = (0, 1/9, 0)", "equivalent_wavevectors": 2, "frequency_cm-1": 30, "speed_km_per_s": 4.4, "lifetime_ps": 120, "percent_of_heat": 2.7}, {"branch": 2, "at": "q = (0, 1/9, 1/9)", "equivalent_wavevectors": 4, "frequency_cm-1": 43, "speed_km_per_s": 4.5, "lifetime_ps": 58, "percent_of_heat": 2.6}, {"branch": 3, "at": "q = (0, 1/9, 0)", "equivalent_wavevectors": 2, "frequency_cm-1": 51, "speed_km_per_s": 7.5, "lifetime_ps": 38, "percent_of_heat": 2.6}, {"branch": 1, "at": "q = (1/15, 1/9, 0)", "equivalent_wavevectors": 4, "frequency_cm-1": 40, "speed_km_per_s": 4.0, "lifetime_ps": 71, "percent_of_heat": 2.5}], "heat_capacity_weighted_anharmonic_linewidth_percent_of_frequency": 2.3, "cubic_forces_at_classical_thermal_displacements_percent_of_harmonic": 22, "four_phonon_percent_of_heat_carrying_phonons_scattering": 17, "tunnelling_percent_of_conductivity": 3}, "ground_state": {"method": "r²SCAN", "program": "dft", "energy_above_hull_meV_per_atom": 0, "magnetic_order": "none"}, "notes_on_the_results": {"notes": ["The conductivity would be 21% higher without four-phonon scattering, and 1% lower in the relaxation-time approximation.", "Our own correction for the longest sound waves, which phono3py's mesh samples poorly, gives 15% of the conductivity.", "Tunnelling isn't calculated again for the mean values without four-phonon scattering, with one isotope of each element and in grains, but is held at 0.33 W/(m K).", "By the fitted force constants, the lowest optical mode at Γ is 106 cm⁻¹, moving the atoms mostly along a, with 98% of its kinetic energy on Zn; and the lowest mode of the waves that double the cell, at q = (0, 1/2, 0), is 86 cm⁻¹, moving the atoms mostly along a, with 67% of its kinetic energy on Zn and 16% on Al.", "A separate calculation of its harmonic spectrum, by frozen waves, found no imaginary mode at its own wavevectors."]}, "run_times": {"this_property": ["Drawing of randomly displaced supercells: 2 s on 4 vCPUs (AMD EPYC).", "r²SCAN single point, 180 runs: from 7 s (24 atoms, 2×2×2 k-mesh) to 19 s (40 atoms, 12 k-points) on 4 vCPUs (AMD EPYC), summing to 34 min.", "r²SCAN single point, 2 runs (40 atoms, 3×3×3 k-mesh): 9 to 11 s each on 16 vCPUs (AMD EPYC).", "r²SCAN DFPT permittivity and Born charges with their ground state (8 atoms, 168 k-points, further k-points of its own for the field's response): 9 s on 16 vCPUs (AMD EPYC).", "phono3py and FourPhonon, phonon Boltzmann transport with three-phonon scattering and randomly sampled four-phonon processes, after a fit of force constants to given forces (8 atoms, 1,215 three-phonon q-points): 3.2 min on 16 vCPUs (AMD EPYC).", "Together these used 3.3 vCPU-hours."]}}